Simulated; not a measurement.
{"formula": "CdCO3", "space_group": "R-3c", "property": "a first look at the mean thermal expansion and, from orthorhombic up, each axis's", "method": {"name": "quasi-harmonic phonons in a learned potential, starting from the crystal as relaxed in r²SCAN", "program": "the learned potential PET-OMAD", "settings": {"potential": "PET-OMAD"}, "run_in": "PET-OMAD", "by_quantity": ["bulk modulus: PET-OMAD, Reuss's bound at 300 K, on a structure that the potential relaxed and DFT didn't", "Grüneisen parameter: PET-OMAD, quasi-harmonic to first order, on a structure that the potential relaxed and DFT didn't, at 300 K", "heat capacity: PET-OMAD, quasi-harmonic to first order, at constant pressure, on a structure that the potential relaxed and DFT didn't, at 300 K", "linear thermal expansion: PET-OMAD, quasi-harmonic to first order, on a structure that the potential relaxed and DFT didn't, at 300 K; a mean over directions"], "in_general": "The potential, not DFT, relaxes the crystal, whose phonons are calculated with it pulled and pushed. Grüneisen's relation gives the expansion, at the volume of 0 K. A potential's phonons can change erratically with strain. Which axis expands most is often wrong. The potential gives the forces and stresses. Our own scripts relax the crystal and take its compliance and force constants by finite differences, phonopy interpolates those, and the scripts sum over the modes.", "caveats": ["In our test PET-OMAD ranked the axes rightly for only 11 of 22 crystals. It leaves out electrons, spins, defects, melting and other changes of phase, and any anharmonicity beyond the modes' shift with strain.", "This first-order formula was chosen here over the full quasi-harmonic one because it matched measured expansions better, and this crystal may have been among those compared."]}, "caution": "Some of these results are doubtful; see the notes after them.", "structure": {"cell": {"a": 4.944, "c": 16.293}, "sites": [["Cd", "6b", 0, 0, 0], ["C", "6a", 0, 0, 0.25], ["O", "18e", 0.2601, 0, 0.25]], "relaxed_in": "r²SCAN", "starting_structure": "a measured one from the Crystallography Open Database"}, "values": {"mean_linear_thermal_expansion_at_300_K_by_a_learned_potential_in_10⁻⁶/K": 11.1, "mean_linear_thermal_expansion_from_300_to_1000_K_by_a_learned_potential_in_10⁻⁶/K": null, "mean_Grüneisen_parameter_at_300_K_by_a_learned_potential": 1.3, "thermal_pressure_coefficient_at_300_K_by_a_learned_potential_in_MPa/K": 3.06, "Reuss_bulk_modulus_at_300_K_by_a_learned_potential_in_GPa": "91.6 (and 92.9 at 0 K without vibrations)", "heat_capacity_at_constant_pressure_at_300_K_by_a_learned_potential_in_J/(K·mol_of_atoms)": 16.5, "thermal_expansion_along_a_at_300_K_by_a_learned_potential_in_10⁻⁶/K": -4.8, "thermal_expansion_along_b_at_300_K_by_a_learned_potential_in_10⁻⁶/K": -4.8, "thermal_expansion_along_c_at_300_K_by_a_learned_potential_in_10⁻⁶/K": 42.9}, "notes_on_the_results": {"notes": ["Thermal expansion, quasi-harmonic to first order, in the learned potential PET-OMAD, which learned PBEsol. The potential itself relaxed the crystal, to 11.43 Å³ per atom, and every value here is for that structure, which DFT didn't relax. The phonons are on a dense mesh, with the crystal pulled and pushed a little. The axes are those of its cell in R-3c, with a = 4.96 and c = 16.11 Å. The values along them are very unsure: the length of our pulls alone can part two equivalent directions by 10 × 10⁻⁶/K, as it did when hcp Zr was treated as orthorhombic. In our test PET-OMAD ranked the axes rightly for only 11 of 22 crystals. It leaves out electrons, spins, defects, melting and other changes of phase, and any anharmonicity beyond the modes' shift with strain.", "At 300 K the mean linear coefficient is 11.1 × 10⁻⁶/K: −4.8 across c and 42.9 along c. The mean coefficient is 5.7 at 100 K, 9.7 at 200 K and 11.8 at 400 K. By 500 K its length along an axis has changed by over 1.7%, beyond which this first-order theory isn't trusted. At face value, and if the crystal stays solid, it gives an average of 12.5 from 300 to 1000 K, which isn't counted as a result. The modes and the stiffness are kept as at 0 K, so a real crystal's coefficient usually rises further when hot.", "At 300 K the coefficient is the mean Grüneisen parameter, 1.30, times the heat capacity, 2.35 J/(K cm³), over three times the bulk modulus, 91.8 GPa by Reuss's bound, all at the volume that zero-point motion gives at 0 K. The first two multiply to the thermal pressure coefficient, by which the pressure rises at fixed volume: 3.06 MPa/K.", "The lowest third of the modes, at 120 cm⁻¹ on average and with 54% of their kinetic energy on Cd, have a Grüneisen parameter of 0.96, and add 4.0 × 10⁻⁶/K to the mean coefficient. For the middle third (348 cm⁻¹, 85% on O) those are 2.00 and 6.8, and for the highest (1076 cm⁻¹, 54% on O) 0.27 and 0.2.", "If the cell were held, the thermal pressure would grow by 1.88 across c and 3.49 along c, in MPa/K. The compliances that turn that into strain, at the volume of 0 K, are S₁₁ + S₁₂ = 6.13, S₁₃ = −4.67 and S₃₃ = 17.3 per TPa.", "Zero-point motion changes the static crystal's volume by +0.94%, and warming to 300 K by a further +0.62%. That takes the bulk modulus from the static crystal's 92.9 GPa to 91.6. The heat capacity at 300 K is 16.3 J/(K·mol of atoms) at constant volume, and 16.5 at constant pressure."], "on_the_method": {"caveats": ["The phonons are on a dense mesh, with the crystal pulled and pushed a little. The axes are those of its cell in R-3c, with a = 4.96 and c = 16.11 Å. The values along them are very unsure: the length of our pulls alone can part two equivalent directions by 10 × 10⁻⁶/K, as it did when hcp Zr was treated as orthorhombic."]}}, "run_times": {"this_calculation": ["The learned potential PET-OMAD, relaxation (10 atoms): 6 s on 4 vCPUs (AMD EPYC).", "The learned potential PET-OMAD, relaxation, and quasi-harmonic phonons in supercells (10-atom unit cell): 32 s on 4 vCPUs (AMD EPYC).", "Together these used 2.5 vCPU-minutes."]}}